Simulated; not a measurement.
{"formula": "GdWO4Cl", "space_group": "C2/m", "property": "lattice thermal conductivity", "of": {"temperature_K": 600}, "method": {"name": "the phonons' Boltzmann equation with three-phonon, four-phonon and isotope scattering but none by spins, and wave-like tunnelling between branches, on forces from r²SCAN", "program": "The DFT code, phono3py 4.13 and FourPhonon 1.3, with our own scripts for the force constants", "known_error": "In our tests near 300 K, some in PBEsol, crystals that were too anharmonic for this method or had imaginary modes came out at 0.3 to 4 times the measured value."}, "notes": ["The crystal is taken as perfectly ordered, and any mixing of its elements on one kind of site, as in a solid solution, would usually lower the conductivity, and greatly if their masses differ widely.", "The forces are those of the antiferromagnetic state that was calculated, at 0 K. Heat that the spins carry is left out, and so is their scattering of phonons. That scattering would lower the lattice's part, above all where the spins are disordered. In our test at 300 K, MnF₂, MnO and MnTe, and NiO and Fe₂O₃ with a U, came out at 0.7 to 1.4 times their measured conductivities, but Cr₂O₃ at 3.4 times.", "Wavevectors q are in the reciprocal axes of the conventional cell.", "The values leave out spin–orbit coupling.", "The remaining notes are on the crystal's structure and ground state.", "In a wide-gap oxide of Ti, V, Nb, Ta, Mo or W, the gap in r²SCAN is typically 0 to 15% below the measured edge of absorption, by our tests.", "r²SCAN can choose the wrong magnetic order, or give one to a crystal that really has none."], "caution": "Some of these results are doubtful; see the notes after them.", "structure": {"cell": {"a": 10.356, "b": 7.347, "c": 6.916, "beta": 107.36}, "sites": [["Gd", "4i", 0.2227, 0, 0.1154], ["W", "4i", 0.3632, 0, 0.7338], ["O", "4i", 0.2968, 0, 0.4686], ["O", "4i", 0.4582, 0, 0.1968], ["O", "8j", 0.1987, 0.3114, 0.155], ["Cl", "4i", 0.0106, 0, 0.764]], "relaxed_in": "r²SCAN", "starting_structure": "a calculated one from the Materials Project"}, "values": {"conductivity_W_per_m_K": null}, "ground_state": {"method": "r²SCAN", "program": "dft", "energy_above_hull_meV_per_atom": 0, "magnetic_order": "antiferromagnetic", "kind_of_order_is_decided_in_this_method": false}, "notes_on_the_results": {"notes": ["The conductivity isn't settled, since at 600 K the calculated widths of its phonons are on average 10.7% of their frequencies, and we trust this perturbation theory only up to 8%. Without four-phonon scattering, whose calculated rates are unsure once they are so high, the mean width would be 5.6%. The fitted force constants give no imaginary phonon.", "The solution itself came to 1.04 W/(m K), as a mean over directions. That and the figures below may be far off, and count as no values. In our tests, crystals that were too anharmonic mostly came out at 0.4 to 0.9 times their measured conductivities, but CuI at 4 times. The force constants were fitted to the forces in 100 randomly displaced supercells, with Born charges found by perturbation theory with PBEsol+U, on the crystal as relaxed in that, with a U of 6.2 eV on W.", "By direction, the solution came to 0.99 W/(m K) along a, 0.91 along b and 1.14 along c, and its principal values are 0.91, 0.95 and 1.26. The lowest lies along b.", "The heat capacity is 2.13 MJ/(m³ K). In displacements as large as classical thermal motion's, the cubic forces are 20% of the harmonic ones. The strongest bonds set that figure, which says little of a loosely held atom. Over all the modes, most of which carry little heat, the phonons' widths are on average 10.7% of their frequencies, and would be 5.6% without four-phonon scattering. Four-phonon collisions make 32% of the scattering of those that carry the heat.", "Half of the heat is carried by phonons below 39 cm⁻¹, and nine tenths below 294, in a spectrum that reaches 1001 and whose widest gap runs from 400 to 781. Half is carried by free paths of over 5.9 nm, in modes that hold 0.98% of the heat capacity. Half is carried by phonons that are faster than 2.3 km/s, and half by those that live longer than 2.3 ps. These medians follow whichever modes still carry the heat, so more scattering can raise them.", "By frequency, in steps of 100 cm⁻¹ from zero, the shares of the heat are 79, 7, 4, 3, 0, 0, 0, 1 and 4%, with 2% above 900. By branch, counted from the lowest at each wavevector, the first 6 carry 23, 35, 14, 1, 2 and 1%, and the other 36 together 23%.", "These are the 8 modes with the largest shares of the heat on this mesh of 630 wavevectors, each with its number of equivalent wavevectors, its frequency, speed and lifetime, and their joint share: branch 2 at q = (0, 0, 1/9), ×2, 13 cm⁻¹, 2.5 km/s, 32 ps, 2.6%; branch 2 at q = (1/5, 0, 0), ×2, 14 cm⁻¹, 2.2 km/s, 25 ps, 2.0%; branch 3 at q = (1/5, 0, 0), ×2, 34 cm⁻¹, 4.8 km/s, 5.3 ps, 1.9%; branch 2 at q = (0, 1/7, 1/9), ×4, 24 cm⁻¹, 3.3 km/s, 6.6 ps, 1.9%; branch 2 at q = (1/5, 1/7, 0), ×4, 29 cm⁻¹, 3.0 km/s, 8.0 ps, 1.9%; branch 3 at q = (0, 1/7, 0), ×2, 32 cm⁻¹, 4.6 km/s, 5.3 ps, 1.9%; branch 3 at q = (0, 1/7, 1/9), ×4, 35 cm⁻¹, 4.2 km/s, 3.6 ps, 1.7%; branch 2 at q = (0, 1/7, 0), ×2, 10 cm⁻¹, 1.5 km/s, 43 ps, 1.6%. The modes nearest Γ also stand for the longer waves that the mesh misses, so their shares, and those of the lowest frequencies, depend on the mesh. The four-phonon rates are sampled at random, so the lifetime and share of a mode that is scattered mostly that way can be far off.", "It would be 39% higher without four-phonon scattering, the same with one isotope of each element, and the same by relaxation times, which treat every collision as resisting the flow. Tunnelling between modes gives 39% of it, or 0.41 W/(m K), which is left out of the shares of the heat above. Our own correction for the longest sound waves, which phono3py's mesh samples poorly, gives 7% of the conductivity. In grains of 100 nm, whose walls scatter every phonon, it is 0.97 W/(m K), or 93% as much. That includes 0.41 W/(m K) of tunnelling, which was calculated again with the walls' scattering added to the modes' widths. Of the heat in those grains, tunnelling aside, half is carried below 43 cm⁻¹ and nine tenths below 314, and the lowest three branches carry 69%. With tunnelling, the conductivity within such a grain is 0.92 W/(m K) along a, 0.85 along b and 1.07 along c. Tunnelling isn't calculated again for the mean values without four-phonon scattering and with one isotope of each element, but is held at 0.41 W/(m K).", "By the fitted force constants, the lowest optical mode at Γ is 48 cm⁻¹, moving the atoms mostly along b, with 81% of its kinetic energy on Cl; and the lowest mode of the waves that double the cell, at the zone-boundary point q = (1, 0, 0), is 28 cm⁻¹, moving the atoms mostly along b, with 50% of its kinetic energy on W, 32% on Gd and 18% on O. Under 40 cm⁻¹ the fit can be off by tens of cm⁻¹, and can hide a weak instability. A mode can be low because its atoms are heavy, so these shares needn't show which atom is held most loosely.", "At 600 K its phonons are strongly damped. Heat then also shifts their frequencies, which is left out, and can change the value by a third or more.", "A separate calculation of its harmonic spectrum, by frozen waves, found no imaginary mode at its own wavevectors.", "The remaining notes are on the crystal's structure and ground state.", "The magnetic order is undecided, since the lowest states are too close to rank with confidence.", "The gap depends on the order: in r²SCAN and on the same k-points, another state, with a net moment of 7.0 μB per formula unit, has a gap that is 0.07 eV narrower."]}, "run_times": {"this_property": ["Drawing of randomly displaced supercells: 2 s on 4 vCPUs (Intel Xeon).", "r²SCAN single point, 92 runs (spin-polarised): from 13 s (56 atoms, 4 k-points) to 59 s (70 atoms, 9 k-points) on 16 vCPUs (AMD EPYC), summing to 37 min.", "r²SCAN single point, 12 runs (spin-polarised): from 36 s (42 atoms, 4 k-points) to 42 s (56 atoms, 2 k-points) on 4 vCPUs (AMD EPYC), summing to 7.8 min.", "PBEsol+U single point (14 atoms, 45 k-points, spin-polarised): 19 s on 4 vCPUs (AMD EPYC).", "PBEsol+U single point (14 atoms, 180 k-points, spin-polarised): 16 s on 16 vCPUs (AMD EPYC).", "PBEsol+U relaxation (14 atoms, 45 k-points, spin-polarised, 6 steps): 14 s on 16 vCPUs (AMD EPYC).", "PBEsol+U single point with band energies, 2 runs (14 atoms, 180 k-points, spin-polarised): 27 s (bands at 63 k-points) and 33 s (bands at 106 k-points) on 16 vCPUs (AMD EPYC).", "PBEsol+U DFPT permittivity and Born charges with their ground state (14 atoms, 60 k-points, further k-points of its own for the field's response, spin-polarised): 43 s on 16 vCPUs (AMD EPYC).", "phono3py and FourPhonon, phonon Boltzmann transport with three-phonon scattering and randomly sampled four-phonon processes, after a fit of force constants to given forces (14 atoms, 630 three-phonon q-points): 6.8 min on 16 vCPUs (AMD EPYC).", "Together these used 13 vCPU-hours."]}}